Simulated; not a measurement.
{"formula": "BaMg2Al", "space_group": "Cmcm", "property": "plasma frequency and Fermi velocity", "method": {"name": "r²SCAN", "program": "The DFT code and BoltzTraP2 26.3.1", "known_error": "In our tests on 28 metals, its plasma frequencies missed the measured ones by 13% in the median and were mostly too high, most of all in the magnets Fe and FeSn, at 1.7 and 2.6 times the measured."}, "notes": ["BoltzTraP2 interpolated the bands from 1060 irreducible k-points. The sums over the Fermi surface are at 300 K, without spin–orbit coupling. The plasma frequency is Drude's, unscreened. All electrons are taken to have one mean free path λ, which isn't calculated. Correlations that make electrons heavier are left out."], "structure": {"cell": {"a": 4.752, "b": 12.696, "c": 8.125}, "sites": [["Ba", "4c", 0, 0.0567, 0.25], ["Mg", "8f", 0, 0.3334, 0.0614], ["Al", "4c", 0, 0.7773, 0.25]], "relaxed_in": "r²SCAN", "starting_structure": "a calculated one from the Alexandria database"}, "values": {"plasma_frequency_eV": 3.17, "rms_fermi_velocity_1e5_m_per_s": 4.51, "resistivity_times_mean_free_path_1e-16_ohm_m2": 23.5, "lowest_plasma_frequency_eV": 2.86, "highest_plasma_frequency_eV": 3.64, "resistivity_times_mean_free_path_along_best_axis_1e-16_ohm_m2": 19.1, "resistivity_times_mean_free_path_along_worst_axis_1e-16_ohm_m2": 29.5}, "ground_state": {"method": "r²SCAN", "program": "dft", "energy_above_hull_meV_per_atom": 44, "magnetic_order": "none"}, "notes_on_the_results": {"notes": ["The plasma frequency is 3.64 eV along a, 2.96 along b and 2.86 along c, with a root mean square of 3.17. On their own k-mesh, these sums have 0.58 states per eV and atom at the Fermi level.", "The resistivity times λ is 19.1 × 10⁻¹⁶ Ω m² along a, 24.1 along b and 29.5 along c, with a harmonic mean of 23.5."]}, "run_times": {"this_property": ["r²SCAN single point with band energies (8 atoms, 192 k-points, bands at 66 k-points): 17 s on 4 vCPUs (AMD EPYC).", "r²SCAN single point with band energies, 6 runs (8 atoms, 192 k-points): from 8 s (bands at 168 k-points) to 19 s (bands at 1,060 k-points) on 16 vCPUs (AMD EPYC), summing to 67 s.", "BoltzTraP2, band interpolation and Boltzmann transport, 4 runs (8 atoms): from 4 s (5 bands, 66 irreducible k-points) to 11 s (6 bands, 1,060 irreducible k-points) on 4 vCPUs (AMD EPYC), summing to 25 s.", "Together these used 21 vCPU-minutes."]}}